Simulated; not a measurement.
{"property": "migration barrier, by several methods", "host": "Al2O3", "host_structure": "θ-phase", "defect": "interstitial Zn", "charge": 0, "unpaired_electrons": 0, "definition": "The highest point of the lowest path that was found on which the guest can travel without end in at least one direction, counted from the defect's lowest form (a form is a relaxed local minimum), at a fixed charge and spin. As for diffusion in equilibrium, the path needn't pass through that form, though a guest that starts there has to get out of it first. The guest may take a host atom's site while that atom stays beside it (within 3.3 Å for the lowest form, unless the path has a lower one, and about 4.7 Å on the way, or 0.3 Å more in the larger cell). It leaves out the energy to form the defect, and any trapping at others. That path is r²SCAN's, for travel along [0 1 0]. A rough first look in r²SCAN tried the charges +2 and 0. This one was taken as the lowest of those over part of the gap. It needn't be the stable one at a given Fermi level.", "in_every_method": "The structures are r²SCAN's, in fixed supercells on the host's r²SCAN lattice, and the other methods' values are at those. A method shares the doubts of those that it builds on. There is no zero-point, thermal or spin–orbit term, and the two functionals have no added dispersion term. The values are for supercells with no spin polarisation, and a state with opposite moments on two parts of the defect can be lower.", "check_against_measurements": "The only measured barriers of interstitials in oxides were of H, Li and He in TiO₂, SnO₂ and In₂O₃. The methods agreed far better with each other than with those. The search can miss a lower form or path, which no later method would mend, and a measured barrier can include trapping or be along a harder direction.", "methods": [{"method": "r²SCAN", "program": "dft", "how": "Plane-wave PAW DFT, on the host's r²SCAN lattice, with the supercell fixed and all atoms free. Forms were relaxed from many starts and joined by climbing-image elastic bands, in r²SCAN at 420 eV, in 100 sites with one mean-value k-point. The search then went on from its low forms and hops in 240 sites with the Γ point. In all it took 146 relaxations and 110 bands in r²SCAN. r²SCAN's barrier is from single points on the deciding structures, at 520 eV with one mean-value k-point. Those runs were made earlier, and aren't among the times below.", "known_error": "It missed 5 measured barriers in oxides by 0.42 eV on average (at worst 1.16 too low).", "barrier_eV": 0.48}, {"method": "HSE06", "program": "dft", "how": "r²SCAN's value, plus the change from r²SCAN to HSE06 in self-consistent single points, in 100 sites at 520 eV with one mean-value k-point.", "known_error": "It missed 5 measured barriers in oxides by 0.44 eV on average (at worst 1.17 too low).", "barrier_eV": 0.43}, {"method": "RPA+ on r²SCAN's orbitals", "program": "dft", "how": "r²SCAN's value, plus the change from r²SCAN to exact exchange with random-phase correlation and a local short-range correction, evaluated once on r²SCAN's orbitals. That is for the whole cell of 100 sites at 500 eV, without the cores' correlation, at the one k-point (½, ½, 0).", "known_error": "It missed 5 measured barriers in oxides by 0.47 eV on average (at worst 1.16 too low). Another k-point moved its change by up to 0.24 eV in a test with a small gap, and by 0.03 or less in four others.", "barrier_eV": 0.56, "each_run_with_its_scf": ["11.9 minutes on 32 vCPUs, with 18 GiB", "9.6 minutes on 32 vCPUs, with 18 GiB"]}, {"method": "RPA+ on HSE06's orbitals", "program": "dft", "how": "HSE06's value, plus the change from HSE06 to exact exchange with random-phase correlation and a local short-range correction, evaluated once on HSE06's orbitals. That is for the whole cell of 100 sites at 500 eV, without the cores' correlation, at the one k-point (½, ½, 0).", "known_error": "It missed 5 measured barriers in oxides by 0.47 eV on average (at worst 1.16 too low). Other k-points moved its change by up to 0.05 eV in five hops in Si and Ge.", "barrier_eV": 0.55, "each_run_with_its_scf": ["23.5 minutes on 32 vCPUs, with 28 GiB", "13.1 minutes on 32 vCPUs, with 28 GiB"]}, {"method": "CCSD(T) embedded in RPA+", "program": "dft", "how": "The value in RPA+ on HSE06's orbitals, plus the change when coupled cluster with singles, doubles and perturbative triples replaces it for 60 electrons on and around 1 Zn, 2 Al and 6 O, in the same cell and at the same k-point. It keeps about 8 to 11 virtual natural orbitals for each occupied one, with an MP2 correction for more. The rest of the crystal stays in RPA+.", "known_error": "It missed 5 measured barriers in oxides by 0.46 eV on average (at worst 1.13 too low). A larger region or more virtual orbitals moved it by up to 0.03 eV in five simple closed-shell hops.", "barrier_eV": 0.53, "each_run_with_its_scf_and_rpa": ["42.6 minutes on 32 vCPUs, with 38 GiB", "33.7 minutes on 32 vCPUs, with 38 GiB"]}], "warnings_in_those_runs": {"correlation_precision": "With these settings, the correlated method runs partly below double precision."}, "structures": {"about": "r²SCAN's places in the smaller cell, in Å, of the atoms near the change, at the minimum and then at the saddle, where like atoms are paired by nearness. The saddle needn't lie beside the minimum, so the arrows needn't show a single hop, and an atom's periodic image may be nearer to the guest than the place that is shown. A star marks CCSD(T)'s region.", "unit_cell_ang": [[11.807, 0.0, 0.0], [0.0, 2.909, 0.0], [-1.365, 0.0, 5.451]], "supercell_ang": [[4.539, -7.273, 5.451], [-4.539, -7.273, -5.451], [2.729, 0.0, -10.903]], "atoms": ["Zn* 0.00 0.00 0.00 → -0.05 0.48 -0.47", "Al* -1.57 1.35 -0.97 → -2.08 1.32 -0.68", "O* -2.67 0.00 -1.31 → -2.77 -0.13 -1.31", "O* -2.47 2.87 -1.23 → -2.52 2.90 -1.25", "O* -1.31 1.51 0.86 → -1.42 1.54 0.96", "O* 1.84 0.00 -0.28 → 1.72 -0.01 -0.38", "O* -0.22 1.51 -2.26 → -0.02 1.49 -2.32", "O* -1.31 -1.52 0.86 → -1.23 -1.50 0.85", "Al* -1.57 -1.35 -0.97 → -1.52 -1.34 -0.91", "Al 1.70 1.51 -1.59 → 1.80 1.56 -1.74", "Al 2.01 0.00 1.51 → 1.84 -0.01 1.41", "O 0.46 0.00 2.47 → 0.41 0.01 2.50", "O -4.70 1.47 -0.40 → -4.57 1.47 -0.39", "Al -1.58 0.00 2.02 → -1.50 -0.02 2.00", "O -0.22 -1.52 -2.25 → -0.18 -1.48 -2.20", "O 1.31 2.87 -0.39 → 1.35 2.87 -0.43", "Al 1.70 -1.51 -1.59 → 1.70 -1.51 -1.60", "Al -4.42 0.00 -1.54 → -4.49 -0.06 -1.55", "Al -4.30 2.90 -1.55 → -4.34 2.93 -1.58", "O -3.36 0.00 1.62 → -3.35 -0.01 1.61", "Al -1.53 4.33 -0.94 → -1.52 4.31 -0.94", "Al -4.24 1.47 1.29 → -4.27 1.47 1.36", "O -4.19 1.48 -2.92 → -4.20 1.47 -2.92", "Al -0.07 0.00 -3.52 → -0.03 0.03 -3.54", "O -3.32 2.92 1.62 → -3.36 2.94 1.65", "O 1.79 0.00 -2.86 → 1.86 -0.03 -2.91", "O 1.31 -2.88 -0.39 → 1.31 -2.89 -0.39", "Al -1.48 2.95 1.94 → -1.50 2.97 2.00", "O -1.91 0.00 -3.87 → -1.89 0.00 -3.84"]}, "run_times": ["r²SCAN single point, in the DFT code, 2 runs (101 atoms): 8 to 12 s each on 16 vCPUs (AMD EPYC).", "HSE06 single point, in the DFT code, 2 runs (101 atoms): 43 to 48 s each on 16 vCPUs (AMD EPYC).", "RPA+ single point on r²SCAN's orbitals, in the DFT code, 2 runs (101 atoms): 575 to 714 s each on 32 vCPUs (AMD EPYC).", "RPA+ single point on HSE06's orbitals, in the DFT code, 2 runs (101 atoms): 788 to 1,413 s each on 32 vCPUs (AMD EPYC).", "CCSD(T) within RPA+ single point on HSE06's orbitals, in the DFT code, 2 runs (101 atoms): 2,024 to 2,560 s each on 32 vCPUs (AMD EPYC)."]}